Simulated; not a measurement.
{"formula": "K3MoF6", "space_group": "Fm-3m", "property": "band gap", "method": {"name": "HSE06, without phonons or spin–orbit coupling", "program": "dft", "known_error": "In our one test on a magnet of a 4d or 5d metal HSE06's gap was about 2 eV wider than the measured one, and in 44 magnetic insulators of 3d metals it missed by 0.7 eV on average."}, "notes": ["The least direct gap is taken within one spin.", "Excitations within a partly filled d shell can absorb light far below this gap.", "An atomic sphere holds only a third to three quarters of a 4d or 5d ion's spin.", "The remaining notes are on the crystal's structure and ground state.", "A real form can lie above another if it is made at high pressure or temperature. DFT can also misrank two forms, as r²SCAN puts rutile above anatase, and hcp Co above bcc.", "The gap in r²SCAN+U may be too narrow, but a U on Mo or W can also open a gap in a crystal that is really a metal.", "r²SCAN+U can choose the wrong magnetic order, or give one to a crystal that really has none."], "caution": "The crystal's structure or ground state is in some doubt; see the notes after the results.", "structure": {"cell": {"a": 9.022}, "sites": [["K", "4a", 0, 0, 0], ["K", "8c", 0.25, 0.25, 0.25], ["Mo", "4b", 0.5, 0.5, 0.5], ["F", "24e", 0.2725, 0, 0]], "relaxed_in": "r²SCAN+U (U = 2.7 eV on Mo)", "starting_structure": "a calculated one from the Materials Project"}, "values": {"band_gap_eV": 3.5, "gap_type": "indirect", "valence_top_at": "W", "conduction_bottom_at": "Γ", "least_direct_gap_eV": 3.63, "least_direct_gap_at": "Γ", "sizes_of_the_largest_moments_within_atomic_spheres_μB": {"Mo": 1.73}}, "ground_state": {"method": "r²SCAN+U", "program": "dft", "energy_above_hull_meV_per_atom": 55, "band_gap_eV": 3.57, "magnetic_order": "ferromagnetic", "kind_of_order_is_decided_in_this_method": false}, "notes_on_the_results": {"notes": ["Both edges belong to the majority spin.", "The remaining notes are on the crystal's structure and ground state.", "The crystal lies 55 meV per atom above another structure of this formula, one from our own calculations in space group P2_1/c.", "The magnetic order is undecided, since the lowest states are too close to rank with confidence.", "The gap depends on the order: in r²SCAN+U and on the same k-points, another state, with opposed spins and no net moment, has a gap that is 0.08 eV wider."]}, "run_times": {"this_property": ["HSE06 single point with band energies (10 atoms, 3×3×3 k-mesh, bands at 2 k-points, spin-polarised): 20 s on 16 vCPUs (AMD EPYC).", "PBEsol+U single point (10 atoms, 16 k-points, spin-polarised): 2 s on 4 vCPUs (AMD EPYC).", "HSE06 single point (10 atoms, 3×3×3 k-mesh, spin-polarised): 9 s on 16 vCPUs (AMD EPYC).", "Together these used 7.9 vCPU-minutes."]}}